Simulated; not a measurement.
{"series": "A molecule breaks one of a surface atom's bonds (the etchant: HBr; the proton's relay: none; the surface: Si(100)-(2×1), with one H on each dimer atom; the site: 1; the atom's end groups: H; the atom's bonds to the solid: 3; the kind of bond: one to the solid)", "what_changes": "the bond", "about": "These values are gathered from the members' own records, and the series may have further members that aren't given here. A pair of members is compared in the methods that have both. The methods disagree on it if two put it in opposite orders, each by more than any stated margin, and it's otherwise too close to tell if one is within that margin. Signs are counted likewise. A percentage is null where the mean size is within the margin. Agreement between methods doesn't show that they're right.", "quantities": [{"quantity": "the adsorption energy, in eV", "methods_and_checks": [{"for": ["to *Si (a back bond)"], "about": "Plane-wave PAW DFT on slabs in the DFT code, with no zero-point terms. A learned potential proposed the structures, r²SCAN+rVV10 converged them, and any other method is a single point on those. Where 17 saddles from the same search were set against experiments, mostly for small molecules on silicon and metals, r²SCAN+rVV10's energy from the gas was off by 0.38 eV on average (70% of their mean size), and too low in 16. Against seven measured activation energies of eliminations from silanes, halodisilanes and germanes in the gas, r²SCAN+rVV10 with zero-point terms was off by 0.18 eV on average (8%), and missed our mark on the changes between like reactions (0.28 eV off, or about 100% of their mean size). On those molecules ωB97M-V (7%) and CCSD(T) (5%) met our marks. The highest step of one atom's removal didn't predict the measured activation energies of eight whole etches of Si and SiO₂, and missed our mark. Three of those, all by halogens or their atoms, had a stage for which no path to a stable product was found, and the other five were off by 0.8 eV on average (about 80%). RPBE has no dispersion term, so can put a state that dispersion binds, as it does a large adsorbed molecule, far too high. The methods' agreement is therefore also counted without it."}, {"for": ["to *SiH (a dimer bond)"], "about": "Plane-wave PAW DFT on slabs in the DFT code, with no zero-point terms. A learned potential proposed the structures, r²SCAN+rVV10 converged them, and any other method is a single point on those. Where 17 saddles from the same search were set against experiments, mostly for small molecules on silicon and metals, r²SCAN+rVV10's energy from the gas was off by 0.38 eV on average (70% of their mean size), and too low in 16. Against seven measured activation energies of eliminations from silanes, halodisilanes and germanes in the gas, r²SCAN+rVV10 with zero-point terms was off by 0.18 eV on average (8%), and missed our mark on the changes between like reactions (0.28 eV off, or about 100% of their mean size). On those molecules ωB97M-V (7%) and CCSD(T) (5%) met our marks. The highest step of one atom's removal didn't predict the measured activation energies of eight whole etches of Si and SiO₂, and missed our mark. Three of those, all by halogens or their atoms, had a stage for which no path to a stable product was found, and the other five were off by 0.8 eV on average (about 80%). RPBE has no dispersion term, so can put a state that dispersion binds, as it does a large adsorbed molecule, far too high. The methods' agreement is therefore also counted without it. A value “on a cluster” is a hybrid's on the slab, corrected to the named method on a cluster that is cut from it, and so isn't independent of that hybrid's."}], "members": [{"member": "to *Si (a back bond)", "note": "Its own record lists a doubt.", "r²SCAN+rVV10": -0.17, "HSE06-D3(BJ)": -0.25, "rev-vdW-DF2": -0.17, "RPBE": 0.14, "ωB97M-V": -0.18}, {"member": "to *SiH (a dimer bond)", "note": "Its own record lists a doubt.", "r²SCAN+rVV10": -0.14, "CCSD(T) on a cluster": -0.16, "rev-vdW-DF2": -0.13, "RPBE": 0.08, "ωB97M-V": -0.16}]}, {"quantity": "the reaction energy, in eV", "methods_and_checks": [{"for": ["to *Si (a back bond)"], "about": "Plane-wave PAW DFT on slabs in the DFT code, with no zero-point terms. A learned potential proposed the structures, r²SCAN+rVV10 converged them, and any other method is a single point on those. Where 17 saddles from the same search were set against experiments, mostly for small molecules on silicon and metals, r²SCAN+rVV10's energy from the gas was off by 0.38 eV on average (70% of their mean size), and too low in 16. Against seven measured activation energies of eliminations from silanes, halodisilanes and germanes in the gas, r²SCAN+rVV10 with zero-point terms was off by 0.18 eV on average (8%), and missed our mark on the changes between like reactions (0.28 eV off, or about 100% of their mean size). On those molecules ωB97M-V (7%) and CCSD(T) (5%) met our marks. The highest step of one atom's removal didn't predict the measured activation energies of eight whole etches of Si and SiO₂, and missed our mark. Three of those, all by halogens or their atoms, had a stage for which no path to a stable product was found, and the other five were off by 0.8 eV on average (about 80%). RPBE has no dispersion term, so can put a state that dispersion binds, as it does a large adsorbed molecule, far too high. The methods' agreement is therefore also counted without it."}, {"for": ["to *SiH (a dimer bond)"], "about": "Plane-wave PAW DFT on slabs in the DFT code, with no zero-point terms. A learned potential proposed the structures, r²SCAN+rVV10 converged them, and any other method is a single point on those. Where 17 saddles from the same search were set against experiments, mostly for small molecules on silicon and metals, r²SCAN+rVV10's energy from the gas was off by 0.38 eV on average (70% of their mean size), and too low in 16. Against seven measured activation energies of eliminations from silanes, halodisilanes and germanes in the gas, r²SCAN+rVV10 with zero-point terms was off by 0.18 eV on average (8%), and missed our mark on the changes between like reactions (0.28 eV off, or about 100% of their mean size). On those molecules ωB97M-V (7%) and CCSD(T) (5%) met our marks. The highest step of one atom's removal didn't predict the measured activation energies of eight whole etches of Si and SiO₂, and missed our mark. Three of those, all by halogens or their atoms, had a stage for which no path to a stable product was found, and the other five were off by 0.8 eV on average (about 80%). RPBE has no dispersion term, so can put a state that dispersion binds, as it does a large adsorbed molecule, far too high. The methods' agreement is therefore also counted without it. A value “on a cluster” is a hybrid's on the slab, corrected to the named method on a cluster that is cut from it, and so isn't independent of that hybrid's."}], "members": [{"member": "to *Si (a back bond)", "note": "Its own record lists a doubt.", "r²SCAN+rVV10": -0.26, "HSE06-D3(BJ)": -0.29, "rev-vdW-DF2": -0.23, "RPBE": 0.22, "ωB97M-V": -0.33}, {"member": "to *SiH (a dimer bond)", "note": "Its own record lists a doubt.", "r²SCAN+rVV10": -0.97, "CCSD(T) on a cluster": -1.0, "HSE06-D3(BJ)": -1.02, "rev-vdW-DF2": -0.92, "RPBE": -0.43, "ωB97M-V": -1.05}], "agreement": {"margin": 0.03, "all methods but RPBE and CCSD(T) on a cluster": {"on_each_member's_sign": {"agree": 2, "disagree": 0}, "on_each_pair's_order": {"agree": 1, "disagree": 0}}, "all methods": {"on_each_member's_sign": {"agree": 1, "disagree": 1}, "on_each_pair's_order": {"agree": 1, "disagree": 0}}, "HSE06-D3(BJ) against r²SCAN+rVV10": {"on_each_member's_sign": {"agree": 2, "disagree": 0}, "on_each_pair's_order": {"agree": 1, "disagree": 0}, "mean_difference": -0.04, "mean_absolute_difference_as_percent_of_the_mean_size": 6.5, "mean_absolute_difference_in_changes_between_members_as_percent_of_their_mean_size": 2.8}, "rev-vdW-DF2 against r²SCAN+rVV10": {"on_each_member's_sign": {"agree": 2, "disagree": 0}, "on_each_pair's_order": {"agree": 1, "disagree": 0}, "mean_difference": 0.04, "mean_absolute_difference_as_percent_of_the_mean_size": 6.5, "mean_absolute_difference_in_changes_between_members_as_percent_of_their_mean_size": 2.8}, "ωB97M-V against r²SCAN+rVV10": {"on_each_member's_sign": {"agree": 2, "disagree": 0}, "on_each_pair's_order": {"agree": 1, "disagree": 0}, "mean_difference": -0.075, "mean_absolute_difference_as_percent_of_the_mean_size": 12.2, "mean_absolute_difference_in_changes_between_members_as_percent_of_their_mean_size": 1.4}, "RPBE against r²SCAN+rVV10": {"on_each_member's_sign": {"agree": 1, "disagree": 1}, "on_each_pair's_order": {"agree": 1, "disagree": 0}, "mean_difference": 0.51, "mean_absolute_difference_as_percent_of_the_mean_size": 82.9, "mean_absolute_difference_in_changes_between_members_as_percent_of_their_mean_size": 8.5}}}]}